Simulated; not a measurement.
{"formula": "Bi2TeO6", "space_group": "P2_1/c", "property": "quasiparticle band gap", "method": {"name": "G₀W₀ from r²SCAN, without phonons or spin–orbit coupling, but for the values that name the coupling", "program": "dft", "known_error": "In our tests on nine simple compounds of Tl, Pb or Bi, G₀W₀ from r²SCAN was 0.3 eV too wide on average with spin–orbit coupling."}, "notes": ["For the gap with spin–orbit coupling, each band edge is moved as the coupling moves it in r²SCAN.", "Excitons absorb light below this gap: by some tens of meV in a covalent semiconductor, by up to several tenths of an eV in an oxide, and by 1 to 4 eV where molecular ions or separate groups, such as NO₂⁻ or VO₄³⁻, hold them.", "The DFT code gives the quasiparticle levels, and our own scripts extrapolate them in plane waves and k-points and interpolate them onto a denser mesh of k-points.", "Coordinates of k are in the reciprocal axes of the conventional cell."], "caution": "The crystal's structure or ground state is in some doubt; see the notes after the results.", "structure": {"cell": {"a": 5.453, "b": 6.813, "c": 9.426, "beta": 123.48}, "sites": [["Bi", "4e", 0.2901, 0.1055, 0.7693], ["Te", "2a", 0, 0, 0], ["O", "4e", 0.1354, 0.0913, 0.2248], ["O", "4e", 0.2648, 0.7799, 0.0977], ["O", "4e", 0.3117, 0.1455, 0.0067]], "relaxed_in": "r²SCAN", "starting_structure": "a calculated one from the Open Quantum Materials Database"}, "values": {"band_gap_eV": 5.54, "gap_type": "indirect, but nearly direct", "valence_top_at": "near k = (0.08, 0.01, 0.33)", "conduction_bottom_at": "near k = (0.21, 0.37, −0.24)", "least_direct_gap_eV": 5.61, "least_direct_gap_at": "near k = (0.25, 0.33, −0.25)", "numerical_error_eV": 0.09, "quasiparticle_weight_at_valence_top": 0.76, "quasiparticle_weight_at_conduction_bottom": 0.82, "gap_between_the_same_states_in_r²SCAN_eV": 4.08, "gap_between_the_same_states_with_bare_exchange_eV": 12.8, "band_gap_with_spin_orbit_eV": 5.14, "least_direct_gap_with_spin_orbit_eV": 5.2}, "ground_state": {"method": "r²SCAN", "program": "dft", "energy_above_hull_meV_per_atom": 27, "band_gap_eV": 4.07, "band_gap_with_spin_orbit_eV": 3.67, "magnetic_order": "none"}, "notes_on_the_results": {"notes": ["On 24 k-points, with the screening and the empty bands cut off at 100 eV, G₀W₀'s gap is an unconverged 5.26 eV. Extrapolating the mesh, from 12 and 24 points, changes that by 0.00 eV. Extrapolating the basis, by runs with harder PAW files and cutoffs of up to 260 eV on a coarser mesh, and by a remainder that is fitted to higher cutoffs in small cells, changes it by +0.29 eV. An edge lies between the mesh's points, where the correction is interpolated. The numerical error is about ±0.09 eV, mostly from the basis.", "The remaining notes are on the crystal's structure and ground state.", "The crystal's relaxation moved far from the starting structure.", "The crystal lies 27 meV per atom above another structure of this formula, one from our own calculations in space group P2_1/c too but with its atoms arranged differently.", "Another structure of this formula, one from the Materials Project in space group Cmce, lies 19 meV per atom below the crystal."]}, "run_times": {"this_property": ["G₀W₀@r²SCAN quasiparticle energies with their ground state, 3 runs (18 atoms): from 10 s (12 k-points, 745 bands, 100 eV screening cutoff) to 40 s (2 k-points, 2,878 bands, 260 eV screening cutoff) on 16 vCPUs (AMD EPYC), summing to 80 s.", "G₀W₀@r²SCAN quasiparticle energies with their ground state, 3 runs (18 atoms, 2 k-points): from 13 s (745 bands, 100 eV screening cutoff) to 61 s (1,504 bands, 165 eV screening cutoff) on 4 vCPUs (AMD EPYC), summing to 1.8 min.", "r²SCAN single point with band energies, 2 runs (18 atoms, 36 k-points): 11 s (bands at 11 k-points) and 11 s (bands at 4 k-points) on 4 vCPUs (AMD EPYC).", "r²SCAN+SOC single point with band energies (18 atoms, 36 k-points, with a search for the band edges over many further k-points): 10 s on 16 vCPUs (AMD EPYC).", "Together these used 33 vCPU-minutes."]}}